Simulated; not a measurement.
{"formula": "Ti6Rh5Pd", "space_group": "Immm", "property": "relaxed structure and formation energy", "method": {"name": "r²SCAN", "program": "dft", "known_error": "On alloys and other crystals with few anions or none in our tests, it missed measured formation enthalpies by 0.05 eV per atom and volumes by 1.5% on average. Its competing phases and elements may have used any of our builds. Put on one zero, their energies agreed within 0.13 meV per atom in nine of ten, but about one magnetic run in fifty ended in another state."}, "notes": ["A learned potential took the relaxation's first steps, and DFT finished it. No distortion of lower symmetry was looked for, except any that an order of spins or orbitals brings, so the crystal may be unstable against one.", "The hull is built from a list of measured and predicted phases of these elements, in the same method. Most of those were relaxed by a learned potential and then loosely by DFT, which in a few left the potential's cell as it was.", "In our tests the cohesive energies of 22 transition metals missed by 0.4 eV per atom on average, and a compound carries its elements' errors in proportion.", "The states at the Fermi level are averaged over about 0.1 eV.", "A label such as Ti1 counts that element's sites, in the structure's order.", "The formation energy is relative to ω-Ti (lower in r²SCAN than its usual form), fcc Rh and fcc Pd (ferromagnetic in r²SCAN, unlike the real metal; the moments lower that metal by about 10 meV per Pd atom).", "Our list of phases has no other structure of this formula, so none was compared."], "caution": "Some of these results are doubtful; see the notes after them.", "values": {"formation_energy_eV_per_atom": -0.741, "energy_above_hull_meV_per_atom": 34, "cohesive_energy_eV_per_atom": 5.69, "band_gap_eV": 0.0, "states_at_fermi_level_per_eV_per_atom": 0.97, "unenhanced_sommerfeld_coefficient_mJ_per_K2_per_mol_of_atoms": 2.28, "density_g_per_cm3": 8.46, "volume_Å3_per_atom": 14.85, "magnetic_order": "antiferromagnetic", "kind_of_order_is_decided_in_this_method": true, "net_moment_μB_per_formula_unit": 0.0, "dimensions_of_bonding": 3, "is_polar": false, "nearest_neighbours_Å": {"Ti–Rh": 2.67, "Ti–Pd": 2.73}, "neighbours": {"Ti1": "6 Rh (2 at 2.67, 2 at 2.69 and 2 at 2.70 Å), 2 Pd at 2.74 Å and 5 Ti (4 at 2.94 and 1 at 3.36 Å)", "Ti2": "7 Rh at 2.68 to 2.72 Å, 1 Pd at 2.73 Å and 6 Ti (4 at 2.90 to 2.94 and 2 at 3.43 to 3.52 Å)", "Rh1": "8 Ti (4 at 2.67 and 4 at 2.70 Å) and 4 Rh at 2.95 Å [cuboctahedron]", "Rh2": "8 Ti (2 at 2.68 and 6 at 2.69 Å) and 4 Rh (2 at 2.94 and 2 at 2.95 Å) [cuboctahedron]", "Rh3": "8 Ti (2 at 2.70, 2 at 2.71 and 4 at 2.72 Å), 2 Pd at 2.89 Å and 2 Rh at 2.94 Å [cuboctahedron]", "Pd": "8 Ti (4 at 2.73 and 4 at 2.74 Å) and 4 Rh at 2.89 Å [cuboctahedron]"}, "lowest_mixture_of_other_formulas": [{"formula": "TiRh", "space_group": "Cmcm", "share_of_atoms": 0.767, "formation_energy_eV_per_atom": -0.814, "structure_is_by_analogy": true}, {"formula": "Ti3Pd5", "space_group": "P4/mmm", "share_of_atoms": 0.133, "formation_energy_eV_per_atom": -0.63, "structure_is_from": "the Materials Project"}, {"formula": "Ti2Rh", "space_group": "I4/mmm", "share_of_atoms": 0.1, "formation_energy_eV_per_atom": -0.667, "structure_is_from": "the Materials Project"}], "energy_above_that_mixture_meV_per_atom": 34}, "structure": {"cell": {"a": 4.139, "b": 6.946, "c": 12.395}, "sites": [["Ti", "4g", 0, 0.2421, 0], ["Ti", "8l", 0, 0.2533, 0.3317], ["Rh", "2b", 0, 0.5, 0.5], ["Rh", "4i", 0, 0, 0.1691], ["Rh", "4j", 0.5, 0, 0.3373], ["Pd", "2c", 0.5, 0.5, 0]], "relaxed_in": "r²SCAN", "before_relaxation": {"source": "a calculated one from the Alexandria database", "space_group": "Immm", "cell": {"a": 4.152, "b": 7.003, "c": 12.46}, "sites": [["Ti", "4g", 0, 0.2415, 0], ["Ti", "8l", 0, 0.2537, 0.3318], ["Rh", "2b", 0, 0.5, 0.5], ["Rh", "4i", 0, 0, 0.1702], ["Rh", "4j", 0.5, 0, 0.3379], ["Pd", "2c", 0.5, 0.5, 0]]}}, "notes_on_the_results": {"notes": ["Only some starts reach its moments, and DFT often gives such a metal moments that the real one lacks, so this one's may not be real."]}, "run_times": {"relaxation_and_ground_state": ["The learned potential PET-MAD, first guess at the structure, which DFT may not use (12 atoms): 11 s on 4 vCPUs (Intel Xeon).", "r²SCAN single point, 23 runs (12 atoms): from 15 s (192 k-points, light settings) to 83 s (192 k-points, spin-polarised, light settings) on 4 vCPUs, summing to 16 min.", "r²SCAN single point, 20 runs (spin-polarised): from 12 s (12 atoms, 192 k-points, light settings) to 60 s (24 atoms, 240 k-points) on 16 vCPUs (AMD EPYC), summing to 8.3 min.", "r²SCAN relaxation, 5 runs: from 11 s (12 atoms, 243 k-points, 5 steps) to 74 s (24 atoms, 240 k-points, spin-polarised, 4 steps) on 16 vCPUs (AMD EPYC), summing to 2.8 min.", "r²SCAN single point with band energies (24 atoms, 240 k-points, bands at 120 k-points, spin-polarised): 86 s on 16 vCPUs (AMD EPYC).", "Together these used 4.4 vCPU-hours."]}}